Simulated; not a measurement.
{"formula": "Zr4Ti3Co2", "space_group": "C2/m", "property": "optical response and colour of a metal", "method": {"name": "r²SCAN", "program": "dft", "known_error": "In our tests on 21 metals, its reflectance near 633 nm missed the measured one by 4 percentage points in the median, but by 19 to 28 in copper, TiN and AuAl₂, and in an earlier test by 38 in VN."}, "notes": ["The spectrum is that of independent particles, without local fields or spin–orbit coupling. The free electrons' damping isn't calculated, but taken as 0.1 eV. The transitions between bands are smeared by 0.1 eV, and their lifetimes, which would smooth peaks and dips, are left out.", "A reflectance is a flat surface's at normal incidence, and the colour is that of its mirror reflection in daylight. They and ε are means over polarisations. The film is free-standing and has that mean ε, and the sunlight is AM1.5G. The sphere is far smaller than the wavelength, and a value for a range is a mean over photon energy.", "The lowest plasmon is taken as the first energy at which ε₁ rises through zero with an ε₂ under 2, or under 5 if that zero is sharp. The strongest peak of energy loss can lie far higher. Over 8 eV ε₁ often grazes zero, so the plasmon can be many eV wide, and another zero could have counted. Its energy hasn't been tested against measurement.", "The remaining notes are on the crystal's structure and ground state.", "r²SCAN puts the magnetic metals Cr, Fe and Co too low in energy beside many of their compounds, so one that has been made can seem unstable, most of all where that element is among its competing phases."], "structure": {"cell": {"a": 15.821, "b": 3.093, "c": 7.658, "beta": 116.64}, "sites": [["Zr", "4i", 0.2379, 0, 0.1792], ["Zr", "4i", 0.3912, 0, 0.6242], ["Ti", "2a", 0, 0, 0], ["Ti", "4i", 0.074, 0, 0.695], ["Co", "4i", 0.3932, 0, 0.0472]], "relaxed_in": "r²SCAN", "starting_structure": "a calculated one from the Alexandria database"}, "values": {"unscreened_plasma_energy_of_free_electrons_eV": 2.58, "least_unscreened_plasma_energy_over_polarisations_eV": 1.98, "polarisation_of_plasmon_and_onset": "in the direction in which the crystal conducts best", "lowest_plasmon_eV": 16.35, "interband_onset_eV": null, "reflectance_percent": {"450 nm": 54, "550 nm": 56, "633 nm": 58, "650 nm": 58}, "permittivity_at_633_nm": {"ε1": -0.39, "ε2": 26}, "interband_ε2": {"0.5 eV": 98, "0.75 eV": 57, "1 eV": 41, "1.25 eV": 35, "1.5 eV": 32, "2 eV": 25, "3 eV": 19, "5 eV": 8.1}, "plasmonic_quality_−ε1/ε2_at_633_nm": 0.02, "colour_CIELAB": {"L*": 80, "a*": 1, "b*": 2, "C*": 3}, "sunlight_absorbed_by_an_opaque_piece_percent": 39, "daylight_through_a_10_nm_film_percent": 19, "width_of_hyperbolic_range_eV": 0.0, "absorption_of_a_small_sphere_in_water_um2_per_um3": {"400 to 700 nm": 13, "700 to 1350 nm": 4.3}, "mean_interband_ε2_from_800_to_2500_nm": 48}, "ground_state": {"method": "r²SCAN", "program": "dft", "energy_above_hull_meV_per_atom": 101, "magnetic_order": "none"}, "notes_on_the_results": {"notes": ["The free electrons' plasma energy is 2.58 eV (3.3 along b, 2.2 at 3° from a and 2.0 nearly perpendicular to the ab plane). The plasmon is given for light polarised in the direction in which the crystal conducts best. That polarisation's ε₁ first rises through zero at 1.27 eV, but with an ε₂ of 34 that is too damped to count as a plasmon. The lowest zero that is sharp, or has little loss, is the plasmon at 16.35 eV.", "For light polarised in the direction in which the crystal conducts best, the ε₂ of the transitions between bands is already over 1 at 0.3 eV, the lowest energy that is looked at, so no onset is given. A clear window, in which it stays under 1 just above the plasmon, is looked for only where the plasmon lies under 5 eV.", "At 633 nm, by axis, ε is −2.6 + 23i at 13° from a, 0.23 + 28i along b and 1.2 + 26i at 39° from c. Depending on the polarisation, the reflectance runs from 56 to 59%, a contrast of 2 points by the unrounded values.", "The absorption of a small sphere of it in water has no strong, clear peak between 0.5 and 5 eV, but rises to 63 μm² per μm³ by 5 eV. The sphere's plasmon needs ε₁ near −3.5 and a small ε₂.", "From 0.85 eV to 2.03 eV, ε₁ is negative for one polarisation and positive for another, and that is the widest of several such stretches. But to count as hyperbolic it has to be larger in size than ε₂ in both, and no such range is 0.05 eV wide. Within that stretch it comes nearest at 1.39 eV, where ε is −5.4 + 33i at 9° from c and 5.3 + 33i nearly perpendicular to the bc plane."]}, "run_times": {"this_property": ["r²SCAN single point with independent-particle optics (9 atoms, 405 k-points, 156 bands, k·p interpolation between the k-points): 57 s on 16 vCPUs (AMD EPYC)."]}}